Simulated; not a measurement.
{"formula": "Na2ZnSi2O6", "space_group": "Fdd2", "property": "relaxed structure and formation energy", "method": {"name": "r²SCAN", "program": "dft", "known_error": "On oxides and halides in our tests, it missed measured formation enthalpies by 0.07 eV per atom and volumes by 1% on average. Its competing phases and elements may have used one too. Put on one zero, their energies agreed within 0.13 meV per atom in nine of ten, but about one magnetic run in fifty ended in another state."}, "notes": ["The hull is built from a list of measured and predicted phases of these elements, in the same method. Most of those were relaxed by a learned potential and then loosely by DFT, which in a few left the potential's cell as it was.", "A label such as O1 counts that element's sites, in the structure's order.", "The formation energy is relative to bcc Na, hcp Zn, diamond Si and O₂ molecules.", "The gap in r²SCAN is typically 20 to 30% too narrow, by our tests."], "values": {"formation_energy_eV_per_atom": -2.546, "energy_above_hull_meV_per_atom": 0, "cohesive_energy_eV_per_atom": 5.27, "band_gap_eV": 4.61, "gap_is_direct": false, "least_direct_gap_eV": 4.7, "density_g_per_cm3": 3.11, "volume_Å3_per_atom": 12.78, "magnetic_order": "none", "dimensions_of_bonding": 3, "is_polar": true, "nearest_neighbours_Å": {"Si–O": 1.6, "Zn–O": 1.93, "Na–O": 2.26}, "neighbours": {"Na": "6 O (5 at 2.26 to 2.51 and 1 at 3.02 Å) and 2 Zn at 3.03 and 3.09 Å [1 more O at 3.25 Å]", "Zn": "4 O (2 at 1.93 and 2 at 1.96 Å) [ZnO₄ tetrahedron, angles 104 to 122°]", "Si": "4 O (1 at 1.60, 1 at 1.61 and 2 at 1.66 Å) [SiO₄ tetrahedron, angles 102 to 114°]", "O1": "1 Si at 1.60 Å, 1 Zn at 1.93 Å (Si–O–Zn 128°) and 2 Na at 2.26 and 3.02 Å", "O2": "1 Si at 1.61 Å, 1 Zn at 1.96 Å (Si–O–Zn 120°) and 2 Na at 2.35 Å", "O3": "2 Si at 1.66 Å (140° apart) and 2 Na at 2.47 and 2.51 Å"}, "shortest_distances_of_other_pairs_Å": {"Na–Si": 3.09, "Zn–Si": 3.1, "Si–Si": 3.13, "Na–Na": 3.27}, "lowest_mixture_of_other_formulas": [{"formula": "Na2Zn2Si2O7", "space_group": "Ama2", "share_of_atoms": 0.591, "formation_energy_eV_per_atom": -2.415, "structure_is_from": "the Materials Project"}, {"formula": "Na2Si2O5", "space_group": "P2_1/c", "share_of_atoms": 0.409, "formation_energy_eV_per_atom": -2.728, "structure_is_from": "the Materials Project"}], "energy_above_that_mixture_meV_per_atom": -3}, "measured": ["Measured at an unlisted temperature: a = 7.120 Å, b = 21.503 Å and c = 7.400 Å (Kristallografiya 14, 1060, 1969; COD 1527135). The relaxed volume is 0.7% smaller. In the measured cell, the relaxed fractional coordinates put every atom within 0.20 Å of its measured place.", "Measured: density 3.1 g/cm³ (zinc chkalovite).", "Measured: volume 12.87 Å³/atom (diffraction)."], "structure": {"cell": {"a": 7.11, "b": 21.394, "c": 7.393}, "sites": [["Na", "16b", 0.0178, 0.1726, 0], ["Zn", "8a", 0, 0, 0.0242], ["Si", "16b", 0.0357, 0.1668, 0.548], ["O", "16b", 0.0275, 0.2677, 0.1326], ["O", "16b", 0.0473, 0.4216, 0.6524], ["O", "16b", 0.0963, 0.1184, 0.7143]], "relaxed_in": "r²SCAN", "before_relaxation": {"source": "a measured one from the Crystallography Open Database", "space_group": "Fdd2", "cell": {"a": 7.12, "b": 21.503, "c": 7.4}, "sites": [["Na", "16b", 0.038, 0.172, 0], ["Zn", "8a", 0, 0, 0.004], ["Si", "16b", 0.032, 0.169, 0.533], ["O", "16b", 0.041, 0.27, 0.1], ["O", "16b", 0.052, 0.423, 0.627], ["O", "16b", 0.108, 0.12, 0.7]]}}, "notes_on_the_results": {"notes": ["DFT reaches this structure both by itself and after a learned potential has taken the relaxation's first steps. No distortion of lower symmetry was looked for, except any that an order of spins or orbitals brings, so the crystal may be unstable against one.", "Through its 6 O, Na shares edges with 2 Na, 1 Zn and 2 Si, and corners with 2 Na (Na–O–Na 140°), 2 Zn and 4 Si. Through its 4 O, Zn shares edges with 2 Na, and corners with 4 Na and 4 Si. Through its 4 O, Si shares edges with 2 Na, and corners with 4 Na, 2 Zn and 2 Si (Si–O–Si 140°).", "Another structure of this formula, one from the Materials Project in space group C2/c, lies 13 meV per atom above the crystal.", "The relaxed crystal is itself among the listed phases, one from the Materials Project, and the Materials Project or the COD lists a sample in its space group.", "No moments survive from a start with parallel spins.", "The band gap is indirect, from a point near k = (0.88, 0, 0) to Γ. The least direct gap lies at Γ. Here k is in the reciprocal axes of the conventional cell."]}, "run_times": {"relaxation_and_ground_state": ["r²SCAN single point, 3 runs (22 atoms): from 13 s (48 k-points, spin-polarised) to 30 s (135 k-points) on 4 vCPUs, summing to 63 s.", "r²SCAN relaxation (22 atoms, 48 k-points, 6 steps): 7 s on 16 vCPUs (AMD EPYC 9R45).", "r²SCAN relaxation (22 atoms, 25 k-points, 7 steps): 16 s on 4 vCPUs (AMD EPYC).", "r²SCAN single point with band energies, 2 runs (22 atoms, 48 k-points): 20 s (bands at 11 k-points) and 1.8 min (bands at 64 k-points) on 4 vCPUs.", "Together these used 16 vCPU-minutes."]}}